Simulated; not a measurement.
{"material": "amorphous Si₁O₀.₄₄N₁.₀₄ on 3C-SiC", "family": "amorphous insulators on silicon, germanium and other cubic channels", "design": {"channel": "3C-SiC", "host": "Si", "guest": null, "share": 0.5, "nitrogen": 0.7}, "what": "one periodic stack of amorphous Si₁O₀.₄₄N₁.₀₄ and 3C-SiC(001), with two interfaces", "formula": "C60N56O24Si114", "method": "A stack is periodic, with two abrupt interfaces on 3C-SiC(001), and has no native oxide, interlayer, hydrogen or fixed charge. Both of the channel's faces end in Si. The insulator has just enough extra anions to take the electrons of the faces' cut bonds. The insulator was melted and quenched between the faces by the learned potential PET-MAD, with every mass set to 25 u, under restraints that keep the channel whole, its back bonds free of anions, the anions apart and the film unpolarised. Then r²SCAN relaxed it for up to about eight steps at one k-point, with the channel's inner planes held, and lined up the two sides by the potentials at their atoms. The insulator's edges are medians over 5 cells of the glass alone, which PET-MAD quenched and r²SCAN relaxed. They are from PBE0 with 1/ε∞ of exact exchange, in one snapshot of PET-MAD's zero-point and 300 K vibrations. The channel's edges are HSE06's at r²SCAN's lattice, with the valence edge raised as spin–orbit coupling raises r²SCAN's. The code is our DFT code, but for the channel's lattice and spin–orbit shift and the glass's ε∞, which are VASP's.", "check_against_measurements": {"summary": "This method failed its check, against internal photoemission from one group on 12 channels and photoemission from seven groups on silicon. Between channels, a change in the insulator's conduction edge over the channel's valence edge was 0.68 eV off (root mean square), where 0.5 was allowed and predicting no change gives 0.70. A change of insulator was 0.69 eV off for electrons, against 0.64, and 0.87 for holes, against 0.92. Without silica, both were about twice as far off as predicting no change. Against internal photoemission, the conduction edges of insulators other than silica lay 0.5 eV too low on silicon, on average, and 0.5 eV too high on germanium. Barriers for holes were 0.7 eV too high on average, and Al₂O₃'s and HfO₂'s on silicon 0.9 to 2.3 eV too high. Nine of the alloy channels weren't compared, SiGe among them. The channel's gap, which the barrier for electrons subtracts, is unchecked, as are the density, the permittivity and the bonds.", "properties": {}}, "caveats": ["The potential feels no long-range field, and it sets where the ions near the interface end up, and so the interface's dipole. Melting eight pairs again in r²SCAN moved their mean barriers by up to 0.7 eV, and the standard errors leave that out.", "A stack has a gap if r²SCAN gives it over 0.3 eV at its one k-point. The others are averaged in, and the mean is unsound if they are the majority.", "By our own rule, a cell is partly crystallised if its cations' strongest Bragg peak is over half a perfect crystal's. Glassy ones have 0.15 to 0.4 of it, and some lie between.", "The hybrid's gaps of these glasses can miss those of real films by about 2 eV either way. Silica's is 9.9 eV against a measured 8.9 (Afanas'ev and Stesmans, 2000)."], "this_stack": {"electron_barrier_ev": 2.572, "hole_barrier_ev": 0.995, "r2scan_gap_at_one_k_point_ev": 1.567}, "mean_of_all_stacks": {"electron_barrier_ev": 3.211, "hole_barrier_ev": 0.356, "percent_with_a_gap": 80.0}, "partly_crystallised": false, "strongest_bragg_peak_of_the_cations": 0.213, "mean_atom_of_the_channel_faces": {"bonds_to_insulator_anions": 1.95, "bonds_to_insulator_cations": 0.0, "bonds_along_the_face": 0.0, "share_with_under_four_bonds": 0.05}, "largest_force_left_ev_angstrom": 0.09, "quench_ps": 13.8, "structure_from_learned_potential": {"lattice_angstrom": [[8.708, 4.354, 0.0], [-4.354, 8.708, 0.0], [0.0, 0.0, 31.013]], "sites_fractional": [["Si", 0.0137, 0.007, 0.4204], ["Si", 0.3048, 0.1038, 0.4213], ["Si", 0.1965, 0.3984, 0.4215], ["Si", 0.4972, 0.4959, 0.4168], ["Si", 0.3804, 0.8147, 0.4299], ["Si", 0.7265, 0.8896, 0.427], ["Si", 0.5992, 0.1986, 0.421], ["Si", 0.8966, 0.3005, 0.4202], ["Si", 0.8013, 0.5956, 0.4186], ["Si", 0.095, 0.6964, 0.4242], ["C", 0.2496, 0.2518, 0.3864], ["C", 0.3469, 0.9508, 0.3873], ["C", 0.4485, 0.6596, 0.3886], ["C", 0.5506, 0.3454, 0.3844], ["C", 0.6503, 0.0401, 0.39], ["C", 0.7558, 0.7503, 0.3858], ["C", 0.8515, 0.4477, 0.385], ["C", 0.9527, 0.1519, 0.3854], ["C", 0.0537, 0.8497, 0.3878], ["C", 0.1446, 0.5493, 0.3871], ["Si", 0.101, 0.2011, 0.3506], ["Si", 0.2012, 0.9, 0.3513], ["Si", 0.299, 0.6033, 0.3524], ["Si", 0.3989, 0.2988, 0.3504], ["Si", 0.5004, 0.9957, 0.3527], ["Si", 0.599, 0.7037, 0.3522], ["Si", 0.6998, 0.3994, 0.3501], ["Si", 0.7996, 0.0973, 0.352], ["Si", 0.9034, 0.8008, 0.351], ["Si", 0.0007, 0.4995, 0.3504], ["C", 0.15, 0.05, 0.3159], ["C", 0.45, 0.15, 0.3159], ["C", 0.35, 0.45, 0.3159], ["C", 0.65, 0.55, 0.3159], ["C", 0.55, 0.85, 0.3159], ["C", 0.85, 0.95, 0.3159], ["C", 0.75, 0.25, 0.3159], ["C", 0.05, 0.35, 0.3159], ["C", 0.95, 0.65, 0.3159], ["C", 0.25, 0.75, 0.3159], ["Si", 0.0, 0.0, 0.2808], ["Si", 0.3, 0.1, 0.2808], ["Si", 0.2, 0.4, 0.2808], ["Si", 0.5, 0.5, 0.2808], ["Si", 0.4, 0.8, 0.2808], ["Si", 0.7, 0.9, 0.2808], ["Si", 0.6, 0.2, 0.2808], ["Si", 0.9, 0.3, 0.2808], ["Si", 0.8, 0.6, 0.2808], ["Si", 0.1, 0.7, 0.2808], ["C", 0.25, 0.25, 0.2457], ["C", 0.35, 0.95, 0.2457], ["C", 0.45, 0.65, 0.2457], ["C", 0.55, 0.35, 0.2457], ["C", 0.65, 0.05, 0.2457], ["C", 0.75, 0.75, 0.2457], ["C", 0.85, 0.45, 0.2457], ["C", 0.95, 0.15, 0.2457], ["C", 0.05, 0.85, 0.2457], ["C", 0.15, 0.55, 0.2457], ["Si", 0.1, 0.2, 0.2106], ["Si", 0.2, 0.9, 0.2106], ["Si", 0.3, 0.6, 0.2106], ["Si", 0.4, 0.3, 0.2106], ["Si", 0.5, 1.0, 0.2106], ["Si", 0.6, 0.7, 0.2106], ["Si", 0.7, 0.4, 0.2106], ["Si", 0.8, 0.1, 0.2106], ["Si", 0.9, 0.8, 0.2106], ["Si", 1.0, 0.5, 0.2106], ["C", 0.15, 0.05, 0.1755], ["C", 0.45, 0.15, 0.1755], ["C", 0.35, 0.45, 0.1755], ["C", 0.65, 0.55, 0.1755], ["C", 0.55, 0.85, 0.1755], ["C", 0.85, 0.95, 0.1755], ["C", 0.75, 0.25, 0.1755], ["C", 0.05, 0.35, 0.1755], ["C", 0.95, 0.65, 0.1755], ["C", 0.25, 0.75, 0.1755], ["Si", 0.0, 0.0, 0.1404], ["Si", 0.3, 0.1, 0.1404], ["Si", 0.2, 0.4, 0.1404], ["Si", 0.5, 0.5, 0.1404], ["Si", 0.4, 0.8, 0.1404], ["Si", 0.7, 0.9, 0.1404], ["Si", 0.6, 0.2, 0.1404], ["Si", 0.9, 0.3, 0.1404], ["Si", 0.8, 0.6, 0.1404], ["Si", 0.1, 0.7, 0.1404], ["C", 0.25, 0.25, 0.1053], ["C", 0.35, 0.95, 0.1053], ["C", 0.45, 0.65, 0.1053], ["C", 0.55, 0.35, 0.1053], ["C", 0.65, 0.05, 0.1053], ["C", 0.75, 0.75, 0.1053], ["C", 0.85, 0.45, 0.1053], ["C", 0.95, 0.15, 0.1053], ["C", 0.05, 0.85, 0.1053], ["C", 0.15, 0.55, 0.1053], ["Si", 0.0986, 0.2012, 0.0701], ["Si", 0.1975, 0.9009, 0.0694], ["Si", 0.3016, 0.5981, 0.0704], ["Si", 0.401, 0.298, 0.0708], ["Si", 0.5002, 0.996, 0.0703], ["Si", 0.5993, 0.699, 0.0696], ["Si", 0.6987, 0.402, 0.0699], ["Si", 0.7989, 0.1036, 0.0704], ["Si", 0.9009, 0.8048, 0.0692], ["Si", 0.0003, 0.4999, 0.0706], ["C", 0.1457, 0.049, 0.0342], ["C", 0.4505, 0.1445, 0.0362], ["C", 0.3522, 0.4491, 0.0357], ["C", 0.6494, 0.5529, 0.0327], ["C", 0.5473, 0.8442, 0.0325], ["C", 0.8472, 0.9556, 0.0354], ["C", 0.7478, 0.2546, 0.0355], ["C", 0.0486, 0.3541, 0.0355], ["C", 0.9525, 0.6514, 0.033], ["C", 0.2501, 0.7518, 0.0321], ["Si", 0.9855, 0.0296, 0.9975], ["Si", 0.2976, 0.0979, 0.0029], ["Si", 0.1999, 0.3933, 0.0021], ["Si", 0.5005, 0.4959, 0.9988], ["Si", 0.4011, 0.7911, 0.9957], ["Si", 0.7002, 0.9026, 0.0006], ["Si", 0.6029, 0.1949, 0.002], ["Si", 0.8965, 0.3076, 0.9987], ["Si", 0.8006, 0.6039, 0.9981], ["Si", 0.1109, 0.6696, 0.0011], ["N", 0.9432, 0.6607, 0.4528], ["Si", 0.2217, 0.6212, 0.5734], ["O", 0.3591, 0.2725, 0.7398], ["N", 0.6981, 0.7891, 0.474], ["N", 0.9468, 0.0194, 0.8144], ["Si", 0.883, 0.6177, 0.8085], ["Si", 0.3749, 0.1293, 0.5878], ["O", 0.2697, 0.9683, 0.7101], ["N", 0.2469, 0.3608, 0.8213], ["N", 0.9417, 0.1701, 0.9713], ["Si", 0.0772, 0.6961, 0.8684], ["Si", 0.3276, 0.0664, 0.673], ["Si", 0.6244, 0.798, 0.6828], ["N", 0.7055, 0.9492, 0.6668], ["N", 0.9641, 0.5659, 0.6812], ["Si", 0.7323, 0.9443, 0.561], ["Si", 0.3245, 0.5916, 0.4843], ["O", 0.4998, 0.3222, 0.5308], ["Si", 0.0286, 0.8731, 0.7993], ["O", 0.7169, 0.4391, 0.7258], ["Si", 0.7649, 0.2779, 0.7237], ["N", 0.93, 0.7984, 0.6311], ["N", 0.7422, 0.1978, 0.7713], ["N", 0.241, 0.7236, 0.4564], ["N", 0.335, 0.9958, 0.6211], ["N", 0.435, 0.6357, 0.9651], ["O", 0.3899, 0.0657, 0.5389], ["N", 0.0405, 0.3483, 0.4512], ["N", 0.1634, 0.4548, 0.7089], ["O", 0.9878, 0.7104, 0.9133], ["Si", 0.1361, 0.5761, 0.669], ["O", 0.7174, 0.2215, 0.6766], ["N", 0.7541, 0.238, 0.4516], ["N", 0.1595, 0.8232, 0.8348], ["N", 0.7763, 0.5791, 0.5172], ["N", 0.3888, 0.1632, 0.9029], ["O", 0.0096, 0.8976, 0.9638], ["Si", 0.8596, 0.6418, 0.6468], ["N", 0.0197, 0.3961, 0.5478], ["Si", 0.5835, 0.775, 0.7905], ["Si", 0.1309, 0.8744, 0.7065], ["N", 0.5414, 0.7214, 0.7307], ["N", 0.6716, 0.0719, 0.5222], ["O", 0.4768, 0.6364, 0.5016], ["Si", 0.8142, 0.1096, 0.4861], ["N", 0.2785, 0.2786, 0.582], ["Si", 0.5032, 0.9606, 0.5169], ["N", 0.4732, 0.2288, 0.8206], ["N", 0.1709, 0.5201, 0.6168], ["O", 0.3353, 0.736, 0.5827], ["Si", 0.3203, 0.7799, 0.8509], ["Si", 0.8872, 0.8249, 0.9327], ["N", 0.6447, 0.9325, 0.807], ["Si", 0.8516, 0.7343, 0.4957], ["Si", 0.8046, 0.9431, 0.8421], ["Si", 0.8678, 0.1716, 0.8141], ["O", 0.6445, 0.0477, 0.9759], ["N", 0.8632, 0.8374, 0.5419], ["Si", 0.3593, 0.2919, 0.8613], ["N", 0.2509, 0.6694, 0.8885], ["Si", 0.1235, 0.3622, 0.5943], ["N", 0.7103, 0.6387, 0.7902], ["N", 0.4794, 0.7748, 0.6537], ["Si", 0.8991, 0.1978, 0.5759], ["Si", 0.6208, 0.1242, 0.8118], ["O", 0.8482, 0.4579, 0.9749], ["Si", 0.615, 0.5421, 0.7544], ["Si", 0.4331, 0.8465, 0.6058], ["Si", 0.3953, 0.2907, 0.9417], ["Si", 0.3054, 0.5687, 0.9284], ["Si", 0.6177, 0.2329, 0.5566], ["N", 0.4541, 0.9007, 0.4703], ["N", 0.743, 0.1253, 0.8504], ["N", 0.3485, 0.4571, 0.4486], ["Si", 0.3845, 0.0005, 0.9168], ["N", 0.9479, 0.1586, 0.5201], ["O", 0.4075, 0.8959, 0.8796], ["N", 0.2306, 0.2183, 0.6721], ["N", 0.2604, 0.2489, 0.9749], ["Si", 0.6338, 0.6279, 0.4877], ["O", 0.8085, 0.9087, 0.8957], ["Si", 0.0723, 0.4207, 0.8176], ["N", 0.3599, 0.4149, 0.9052], ["O", 0.2267, 0.2643, 0.5012], ["O", 0.4489, 0.1647, 0.4448], ["N", 0.9027, 0.7794, 0.8281], ["O", 0.4852, 0.1013, 0.6853], ["O", 0.9804, 0.2853, 0.8247], ["O", 0.0903, 0.7105, 0.5567], ["N", 0.7654, 0.3173, 0.5663], ["N", 0.352, 0.9522, 0.9675], ["O", 0.437, 0.7449, 0.8153], ["N", 0.8703, 0.9739, 0.4531], ["Si", 0.3931, 0.3465, 0.7859], ["O", 0.9441, 0.2897, 0.7101], ["Si", 0.9962, 0.4574, 0.7226], ["N", 0.9722, 0.4984, 0.7738], ["Si", 0.3927, 0.6742, 0.6909], ["N", 0.0075, 0.5489, 0.8482], ["N", 0.6494, 0.5334, 0.4427], ["N", 0.8262, 0.0474, 0.5983], ["N", 0.4734, 0.4869, 0.7745], ["N", 0.5656, 0.8799, 0.5676], ["Si", 0.0594, 0.2897, 0.5033], ["Si", 0.0537, 0.1868, 0.6688], ["Si", 0.9439, 0.7391, 0.5796], ["O", 0.7184, 0.6671, 0.671], ["O", 0.158, 0.0545, 0.4456], ["N", 0.8682, 0.5838, 0.5955], ["N", 0.5476, 0.1676, 0.6037], ["N", 0.0439, 0.8327, 0.7482], ["N", 0.0083, 0.2515, 0.6187], ["Si", 0.3314, 0.3478, 0.5332], ["N", 0.5394, 0.3353, 0.9712], ["N", 0.0168, 0.0167, 0.6744], ["Si", 0.8485, 0.4701, 0.5544], ["N", 0.2742, 0.5168, 0.5321], ["Si", 0.876, 0.9573, 0.6456], ["Si", 0.3025, 0.3629, 0.7002], ["Si", 0.6186, 0.108, 0.654], ["N", 0.2193, 0.7238, 0.6833], ["N", 0.7655, 0.7612, 0.9694], ["N", 0.1697, 0.5385, 0.9679], ["O", 0.4003, 0.5006, 0.6833]]}, "structure_after_r2scan": {"lattice_angstrom": [[8.708, 4.354, 0.0], [-4.354, 8.708, 0.0], [0.0, 0.0, 31.013]], "sites_fractional": [["Si", 0.0132, 0.0064, 0.4201], ["Si", 0.3042, 0.1036, 0.4209], ["Si", 0.1962, 0.3981, 0.4214], ["Si", 0.4977, 0.496, 0.417], ["Si", 0.3813, 0.8155, 0.4297], ["Si", 0.7247, 0.8892, 0.4266], ["Si", 0.5988, 0.1984, 0.4206], ["Si", 0.8965, 0.3001, 0.4198], ["Si", 0.8016, 0.5953, 0.4185], ["Si", 0.0951, 0.6972, 0.4239], ["C", 0.2495, 0.2519, 0.3863], ["C", 0.3469, 0.9505, 0.3872], ["C", 0.4488, 0.6589, 0.3886], ["C", 0.5508, 0.3457, 0.3844], ["C", 0.6505, 0.0399, 0.3899], ["C", 0.7552, 0.75, 0.3857], ["C", 0.8513, 0.4474, 0.3848], ["C", 0.9526, 0.1514, 0.3853], ["C", 0.0534, 0.8496, 0.3875], ["C", 0.1443, 0.5494, 0.3872], ["Si", 0.1008, 0.2011, 0.3506], ["Si", 0.2009, 0.9001, 0.3513], ["Si", 0.299, 0.6033, 0.3525], ["Si", 0.3991, 0.2988, 0.3505], ["Si", 0.5003, 0.9959, 0.3527], ["Si", 0.599, 0.7032, 0.3521], ["Si", 0.6996, 0.3998, 0.3501], ["Si", 0.8, 0.0972, 0.352], ["Si", 0.903, 0.8005, 0.3511], ["Si", 0.0008, 0.4994, 0.3505], ["C", 0.15, 0.05, 0.3159], ["C", 0.45, 0.15, 0.3159], ["C", 0.35, 0.45, 0.3159], ["C", 0.65, 0.55, 0.3159], ["C", 0.55, 0.85, 0.3159], ["C", 0.85, 0.95, 0.3159], ["C", 0.75, 0.25, 0.3159], ["C", 0.05, 0.35, 0.3159], ["C", 0.95, 0.65, 0.3159], ["C", 0.25, 0.75, 0.3159], ["Si", 0.0, 0.0, 0.2808], ["Si", 0.3, 0.1, 0.2808], ["Si", 0.2, 0.4, 0.2808], ["Si", 0.5, 0.5, 0.2808], ["Si", 0.4, 0.8, 0.2808], ["Si", 0.7, 0.9, 0.2808], ["Si", 0.6, 0.2, 0.2808], ["Si", 0.9, 0.3, 0.2808], ["Si", 0.8, 0.6, 0.2808], ["Si", 0.1, 0.7, 0.2808], ["C", 0.25, 0.25, 0.2457], ["C", 0.35, 0.95, 0.2457], ["C", 0.45, 0.65, 0.2457], ["C", 0.55, 0.35, 0.2457], ["C", 0.65, 0.05, 0.2457], ["C", 0.75, 0.75, 0.2457], ["C", 0.85, 0.45, 0.2457], ["C", 0.95, 0.15, 0.2457], ["C", 0.05, 0.85, 0.2457], ["C", 0.15, 0.55, 0.2457], ["Si", 0.1, 0.2, 0.2106], ["Si", 0.2, 0.9, 0.2106], ["Si", 0.3, 0.6, 0.2106], ["Si", 0.4, 0.3, 0.2106], ["Si", 0.5, 1.0, 0.2106], ["Si", 0.6, 0.7, 0.2106], ["Si", 0.7, 0.4, 0.2106], ["Si", 0.8, 0.1, 0.2106], ["Si", 0.9, 0.8, 0.2106], ["Si", 1.0, 0.5, 0.2106], ["C", 0.15, 0.05, 0.1755], ["C", 0.45, 0.15, 0.1755], ["C", 0.35, 0.45, 0.1755], ["C", 0.65, 0.55, 0.1755], ["C", 0.55, 0.85, 0.1755], ["C", 0.85, 0.95, 0.1755], ["C", 0.75, 0.25, 0.1755], ["C", 0.05, 0.35, 0.1755], ["C", 0.95, 0.65, 0.1755], ["C", 0.25, 0.75, 0.1755], ["Si", 0.0, 0.0, 0.1404], ["Si", 0.3, 0.1, 0.1404], ["Si", 0.2, 0.4, 0.1404], ["Si", 0.5, 0.5, 0.1404], ["Si", 0.4, 0.8, 0.1404], ["Si", 0.7, 0.9, 0.1404], ["Si", 0.6, 0.2, 0.1404], ["Si", 0.9, 0.3, 0.1404], ["Si", 0.8, 0.6, 0.1404], ["Si", 0.1, 0.7, 0.1404], ["C", 0.25, 0.25, 0.1053], ["C", 0.35, 0.95, 0.1053], ["C", 0.45, 0.65, 0.1053], ["C", 0.55, 0.35, 0.1053], ["C", 0.65, 0.05, 0.1053], ["C", 0.75, 0.75, 0.1053], ["C", 0.85, 0.45, 0.1053], ["C", 0.95, 0.15, 0.1053], ["C", 0.05, 0.85, 0.1053], ["C", 0.15, 0.55, 0.1053], ["Si", 0.0988, 0.2008, 0.0698], ["Si", 0.1976, 0.9006, 0.0693], ["Si", 0.3015, 0.5976, 0.0702], ["Si", 0.401, 0.298, 0.0706], ["Si", 0.5001, 0.9963, 0.0702], ["Si", 0.5995, 0.6992, 0.0694], ["Si", 0.6989, 0.4015, 0.0697], ["Si", 0.799, 0.103, 0.0702], ["Si", 0.9012, 0.8043, 0.0692], ["Si", 0.0006, 0.4995, 0.0705], ["C", 0.1456, 0.0482, 0.0341], ["C", 0.4504, 0.1443, 0.0362], ["C", 0.3522, 0.4487, 0.0358], ["C", 0.6498, 0.5527, 0.0331], ["C", 0.5475, 0.8445, 0.0328], ["C", 0.8475, 0.9549, 0.0354], ["C", 0.748, 0.2543, 0.0356], ["C", 0.0488, 0.3537, 0.0356], ["C", 0.9531, 0.6508, 0.0334], ["C", 0.2497, 0.7517, 0.0322], ["Si", 0.9856, 0.0287, 0.9979], ["Si", 0.2975, 0.0977, 0.0028], ["Si", 0.1998, 0.3933, 0.0021], ["Si", 0.5008, 0.4962, 0.9991], ["Si", 0.4016, 0.791, 0.996], ["Si", 0.7003, 0.9023, 0.0007], ["Si", 0.6031, 0.195, 0.0022], ["Si", 0.897, 0.3066, 0.9988], ["Si", 0.8011, 0.6028, 0.9984], ["Si", 0.1106, 0.6704, 0.001], ["N", 0.9432, 0.662, 0.4525], ["Si", 0.2213, 0.6214, 0.5734], ["O", 0.3582, 0.2708, 0.74], ["N", 0.6982, 0.7889, 0.4739], ["N", 0.9489, 0.0177, 0.8146], ["Si", 0.8852, 0.6151, 0.8084], ["Si", 0.3747, 0.1295, 0.5877], ["O", 0.2691, 0.9694, 0.7103], ["N", 0.2498, 0.3595, 0.8214], ["N", 0.9437, 0.1693, 0.9718], ["Si", 0.077, 0.6968, 0.8679], ["Si", 0.3269, 0.0668, 0.6729], ["Si", 0.6241, 0.798, 0.6827], ["N", 0.7041, 0.9499, 0.6661], ["N", 0.965, 0.5651, 0.6809], ["Si", 0.7326, 0.9458, 0.5613], ["Si", 0.3246, 0.5923, 0.4842], ["O", 0.4989, 0.3212, 0.5306], ["Si", 0.0296, 0.8722, 0.7991], ["O", 0.7193, 0.439, 0.7251], ["Si", 0.7664, 0.2769, 0.7239], ["N", 0.9292, 0.7999, 0.6308], ["N", 0.7449, 0.1979, 0.7718], ["N", 0.2417, 0.724, 0.4562], ["N", 0.3348, 0.9959, 0.621], ["N", 0.435, 0.6354, 0.9655], ["O", 0.3895, 0.0649, 0.5387], ["N", 0.0399, 0.3479, 0.4511], ["N", 0.1628, 0.4543, 0.7094], ["O", 0.9907, 0.7106, 0.9134], ["Si", 0.1377, 0.5752, 0.6692], ["O", 0.7167, 0.2218, 0.6769], ["N", 0.7537, 0.237, 0.451], ["N", 0.1612, 0.8195, 0.8338], ["N", 0.7771, 0.5806, 0.5171], ["N", 0.3914, 0.1638, 0.9031], ["O", 0.0085, 0.8976, 0.9639], ["Si", 0.8608, 0.6427, 0.6469], ["N", 0.0178, 0.3946, 0.5479], ["Si", 0.5859, 0.774, 0.7908], ["Si", 0.1314, 0.8737, 0.7063], ["N", 0.5419, 0.7207, 0.7306], ["N", 0.6714, 0.0726, 0.5223], ["O", 0.4772, 0.6362, 0.5016], ["Si", 0.8139, 0.1096, 0.4857], ["N", 0.2779, 0.2779, 0.5815], ["Si", 0.5034, 0.9608, 0.517], ["N", 0.4758, 0.2279, 0.8208], ["N", 0.1718, 0.5201, 0.6167], ["O", 0.3339, 0.7377, 0.5824], ["Si", 0.3213, 0.7783, 0.8505], ["Si", 0.8879, 0.8228, 0.9328], ["N", 0.6463, 0.9314, 0.8071], ["Si", 0.8522, 0.7369, 0.4954], ["Si", 0.8067, 0.9413, 0.8421], ["Si", 0.8712, 0.17, 0.8148], ["O", 0.6452, 0.0478, 0.9766], ["N", 0.8628, 0.8386, 0.5419], ["Si", 0.3623, 0.2922, 0.8616], ["N", 0.2518, 0.6695, 0.8885], ["Si", 0.1239, 0.3622, 0.5941], ["N", 0.7121, 0.637, 0.7902], ["N", 0.4798, 0.7736, 0.6534], ["Si", 0.8997, 0.2002, 0.5753], ["Si", 0.624, 0.122, 0.8118], ["O", 0.8484, 0.4568, 0.9757], ["Si", 0.6174, 0.5405, 0.7543], ["Si", 0.4328, 0.8468, 0.6058], ["Si", 0.3961, 0.2908, 0.942], ["Si", 0.3057, 0.5693, 0.9287], ["Si", 0.6171, 0.2336, 0.5568], ["N", 0.4567, 0.9016, 0.47], ["N", 0.7457, 0.1232, 0.8506], ["N", 0.3482, 0.457, 0.4488], ["Si", 0.3851, 0.0007, 0.9168], ["N", 0.9459, 0.1599, 0.5198], ["O", 0.404, 0.8979, 0.8787], ["N", 0.2307, 0.2189, 0.6718], ["N", 0.2608, 0.2489, 0.975], ["Si", 0.6344, 0.6287, 0.4877], ["O", 0.8095, 0.9058, 0.8956], ["Si", 0.0744, 0.419, 0.818], ["N", 0.3602, 0.4147, 0.9055], ["O", 0.2257, 0.2643, 0.5011], ["O", 0.4485, 0.1644, 0.4441], ["N", 0.9053, 0.777, 0.8283], ["O", 0.4844, 0.1016, 0.6852], ["O", 0.9841, 0.2832, 0.8255], ["O", 0.089, 0.7093, 0.5565], ["N", 0.7644, 0.3186, 0.5659], ["N", 0.3527, 0.9528, 0.9675], ["O", 0.4399, 0.7414, 0.8155], ["N", 0.8699, 0.9729, 0.4531], ["Si", 0.3957, 0.3444, 0.7857], ["O", 0.9445, 0.2888, 0.71], ["Si", 0.9953, 0.4568, 0.7226], ["N", 0.972, 0.4956, 0.774], ["Si", 0.3936, 0.6734, 0.6907], ["N", 0.0095, 0.5481, 0.848], ["N", 0.6497, 0.5338, 0.4428], ["N", 0.8264, 0.0495, 0.5979], ["N", 0.4752, 0.4849, 0.7735], ["N", 0.5653, 0.8811, 0.5674], ["Si", 0.0586, 0.2897, 0.503], ["Si", 0.0546, 0.1864, 0.6683], ["Si", 0.9432, 0.7401, 0.5795], ["O", 0.7203, 0.6686, 0.6713], ["O", 0.1574, 0.0538, 0.445], ["N", 0.8679, 0.5846, 0.5955], ["N", 0.5473, 0.1684, 0.6037], ["N", 0.0438, 0.8317, 0.7479], ["N", 0.0079, 0.2524, 0.6185], ["Si", 0.3305, 0.3478, 0.5329], ["N", 0.539, 0.3355, 0.9717], ["N", 0.0162, 0.0172, 0.6742], ["Si", 0.848, 0.4712, 0.5545], ["N", 0.2736, 0.5171, 0.532], ["Si", 0.8751, 0.9591, 0.6454], ["Si", 0.3018, 0.3624, 0.7005], ["Si", 0.6176, 0.1092, 0.6539], ["N", 0.2203, 0.7234, 0.6836], ["N", 0.7659, 0.7599, 0.9696], ["N", 0.1704, 0.5387, 0.9682], ["O", 0.3985, 0.5003, 0.6828]]}, "definitions": "The barrier for holes is the channel's valence edge less the insulator's, and that for electrons is the insulator's conduction edge less the channel's. By our own rule, the glass's valence edge passes over one filled level for every 20 anions, which in oxides usually puts it 0.2 to 0.7 eV under the highest, and with nitrogen can put it further. Its conduction edge passes over up to as many empty levels that are spread over fewer than ten atoms.", "run_times": ["r²SCAN and HSE06 on the channel's crystal in our DFT code (8 atoms): 9 s on 16 vCPUs (AMD EPYC).", "melt, quench and vibrations of the glass with PET-MAD, 6 runs (129 atoms): 2,822 to 3,154 s each on 4 vCPUs (AMD EPYC).", "r²SCAN relaxation of the glass in our DFT code, 5 runs (129 atoms): 83 to 142 s each on 16 vCPUs (AMD EPYC, Intel Xeon).", "levels of the glass in our DFT code, once with HSE06 and twice with dielectric-dependent PBE0, 5 runs (129 atoms): 141 to 441 s each on 16 vCPUs (AMD EPYC, Intel Xeon).", "r²SCAN relaxation of the glass in our DFT code, with no result: 363 s on 16 vCPUs (Intel Xeon).", "melt and quench of the insulator on the channel with PET-MAD, 10 runs (254 atoms): 746 to 1,854 s each on 16 vCPUs (AMD EPYC, Intel Xeon).", "r²SCAN relaxation of the stack in our DFT code, 10 runs (254 atoms): 53 to 211 s each on 16 vCPUs (AMD EPYC, Intel Xeon)."]}